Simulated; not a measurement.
{"formula": "TaZn3Ga3", "space_group": "R-3m", "property": "plasma frequency and Fermi velocity", "method": {"name": "r²SCAN", "program": "The DFT code and BoltzTraP2 26.3.1", "known_error": "In our tests on 28 metals, its plasma frequencies missed the measured ones by 13% in the median and were mostly too high, most of all in the magnets Fe and FeSn, at 1.7 and 2.6 times the measured."}, "notes": ["BoltzTraP2 interpolated the bands from 189 irreducible k-points. The sums over the Fermi surface are at 300 K, without spin–orbit coupling. The plasma frequency is Drude's, unscreened. All electrons are taken to have one mean free path λ, which isn't calculated. Correlations that make electrons heavier are left out."], "values": {"plasma_frequency_eV": 5.77, "rms_fermi_velocity_1e5_m_per_s": 10.5, "resistivity_times_mean_free_path_1e-16_ohm_m2": 15.8, "lowest_plasma_frequency_eV": 5.03, "highest_plasma_frequency_eV": 6.1, "resistivity_times_mean_free_path_along_best_axis_1e-16_ohm_m2": 14.3, "resistivity_times_mean_free_path_along_worst_axis_1e-16_ohm_m2": 20.0}, "structure": {"cell": {"a": 5.405, "c": 13.778}, "sites": [["Ta", "3a", 0, 0, 0], ["Zn", "9d", 0.5, 0, 0.5], ["Ga", "9e", 0.5, 0, 0]], "relaxed_in": "r²SCAN", "starting_structure": "a calculated one, made by putting other elements into a structure from the Materials Project or the Crystallography Open Database and relaxing it with the learned potential PET-OMat"}, "ground_state": {"method": "r²SCAN", "program": "dft", "energy_above_hull_meV_per_atom": 0, "magnetic_order": "none"}, "notes_on_the_results": {"notes": ["The plasma frequency is 6.10 eV in the ab plane and 5.03 along c, with a root mean square of 5.77. On their own k-mesh, these sums have 0.19 states per eV and atom at the Fermi level.", "The resistivity times λ is 14.3 × 10⁻¹⁶ Ω m² in the ab plane and 20.0 along c, with a harmonic mean of 15.8."]}, "run_times": {"this_property": ["r²SCAN single point with band energies, 2 runs (7 atoms, 432 k-points): 11 s (bands at 85 k-points) and 19 s (bands at 189 k-points) on 4 vCPUs (AMD EPYC).", "r²SCAN single point with band energies (7 atoms, 432 k-points, bands at 320 k-points): 11 s on 16 vCPUs (AMD EPYC).", "BoltzTraP2, band interpolation and Boltzmann transport, 2 runs (7 atoms, 4 bands): 9 s (85 irreducible k-points) and 9 s (189 irreducible k-points) on 4 vCPUs (Intel Xeon).", "Together these used 6.1 vCPU-minutes."]}}